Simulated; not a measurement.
{"formula": "V4Fe", "space_group": "C2/m", "property": "orbital make-up of the electronic states", "method": {"name": "r²SCAN, with Löwdin's projections of the states", "program": "our DFT code", "known_error": "In our tests on 61 crystals, our DFT code and VASP agreed within 0.05 eV on a centre and 1 point on a share nine times in ten, but another choice of orbitals often changes a share by 10 to 60% of itself, and typically moves a centre by 0.1 eV, or by 0.3 for an early metal's d and 0.7 for a metal's p."}, "notes": ["Our DFT code projects the states on free atoms' orbitals, made orthogonal by Löwdin's method, and our own script averages over energy, so counts and shares are approximate.", "A shell's centre is the mean energy of the middle 80% of its filled states, over all its element's atoms, and its marks are the means around their 10% and 90% points. Its count includes its share of the bonds, so a formally empty shell has one too.", "Energies are from the Fermi level, and states are counted down to −12 eV, or −17 for V 3d. A shell may have gaps between its marks, so its centre is a mean and needn't be a level. Weight in a distant band can pull a mark far out, and the centre too.", "Densities of states are of both spins, and are converged to about 5%, except beside narrow peaks and in dips. Those at the Fermi level are averaged over about 0.1 eV, so beside a steep edge they take in its tail.", "The rest of the states lies in shells that aren't named, such as most elements' outer s, or in no orbital, as between the atoms. Most metals' empty p shells aren't projected on, so their neighbours' counts and shares take in part of that weight.", "The remaining notes are on the crystal's structure and ground state.", "r²SCAN puts the magnetic metals Cr, Fe and Co too low in energy beside many of their compounds, so one that has been made can seem unstable, most of all where that element is among its competing phases.", "r²SCAN can give a metal moments that are too large, or that the real one lacks, and can choose the wrong order."], "caution": "The crystal's structure or ground state is in some doubt; see the notes after the results.", "values": {"filled_shells": {"V 3d": {"electrons_per_atom": 4.0, "centre_eV": -1.64, "lower_mark_eV": -3.4, "upper_mark_eV": -0.4}, "Fe 3d": {"electrons_per_atom": 6.8, "centre_eV": -2.36, "lower_mark_eV": -3.7, "upper_mark_eV": -0.9}}, "states_at_the_fermi_level_per_eV_per_atom": 0.85, "mean_states_per_eV_per_atom_in_ranges_from_the_fermi_level": {"−1.5 to 0 eV": 1.42, "−0.3 to 0 eV": 0.96, "0 to 0.3 eV": 0.78, "0 to 1.5 eV": 0.96}, "shares_at_the_fermi_level_percent": {"V 3d": 77, "Fe 3d": 9, "the rest": 14}, "states_at_the_fermi_level_per_eV_per_atom_of_its_element": {"V 3d": 0.81, "Fe 3d": 0.39}}, "structure": {"cell": {"a": 12.001, "b": 4.126, "c": 2.586, "beta": 98.04}, "sites": [["V", "4i", 0.2005, 0, 0.8061], ["V", "4i", 0.4022, 0, 0.6023], ["Fe", "2a", 0, 0, 0]], "relaxed_in": "r²SCAN", "starting_structure": "a calculated one from the Alexandria database"}, "ground_state": {"method": "r²SCAN", "program": "our DFT code", "energy_above_hull_meV_per_atom": 41, "magnetic_order": "ferrimagnetic", "kind_of_order_is_decided_in_this_method": false}, "notes_on_the_results": {"notes": ["Within 1.5 eV of the Fermi level the density of states, per eV and atom and averaged over about 0.1 eV, is highest (1.80) at −0.80 eV. Within 1.5 eV of the Fermi level it is lowest (0.77) at +0.20 eV.", "The remaining notes are on the crystal's structure and ground state.", "The magnetic order is undecided, since the lowest states are too close to rank with confidence."]}, "run_times": {"this_property": ["Our DFT code, r²SCAN single point with density of states (5 atoms, 1,134 k-points, 7,225-point k-mesh for the density of states, spin-polarised): 79 s on 16 vCPUs (AMD EPYC)."]}}